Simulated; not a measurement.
{"formula": "AuScO2", "space_group": "R-3m", "property": "surface energy and band edges", "of": {"face": "(0 1 -1 5)", "terminations": ["Au, with O at 0.98 Å beneath it as cut", "O, with Sc at 0.13 Å beneath it as cut"]}, "method": {"name": "r²SCAN on a slab", "program": "dft"}, "notes": ["The cut breaks 8.1 Sc–O (2.12 Å) and 4.0 Au–O (2.04 Å) bonds per nm², for the two new faces together.", "The slab's two sides differ, so its energy and stress are their means, and any pair of numbers is in the order of the terminations.", "The slab is bare and stoichiometric. A learned potential (PET-OMat) chose its cut.", "The values leave out spin–orbit coupling.", "The remaining notes are on the crystal's structure and ground state.", "In our tests on compounds of Rh, Ir, Pd, Pt or Au with oxygen or a halogen, the gap in r²SCAN was typically 30 to 50% narrower than HSE06's, which may itself be too wide.", "With spin–orbit coupling a gap in r²SCAN is usually too narrow, so it needn't be nearer the real one than the gap without."], "caution": "Some of these results are doubtful; see the notes after them.", "structure": {"cell": {"a": 3.236, "c": 18.255}, "sites": [["Au", "3a", 0, 0, 0], ["Sc", "3b", 0, 0, 0.5], ["O", "6c", 0, 0, 0.112]], "relaxed_in": "r²SCAN", "starting_structure": "a calculated one from the Open Quantum Materials Database", "slab": {"atoms": 40, "thickness_A": 22.2, "surface_cell": {"a": 3.24, "b": 7.84, "gamma": 78.1}}}, "values": {"mean_surface_energy_J_per_m2": null, "ionisation_energy_eV": null, "electron_affinity_eV": null}, "ground_state": {"method": "r²SCAN", "program": "dft", "energy_above_hull_meV_per_atom": 18, "magnetic_order": "none"}, "notes_on_the_results": {"notes": ["As cut, the slab has an electric field inside, from a polar cut or from charge that passes between its sides, and it wasn't relaxed. Another termination of this face needn't have one. Such a field tilts a slab's levels, and makes its energy depend on its thickness. So its figures are unreliable, and none is given as a value."], "on_the_method": {"known_error": "None applies, since it gives no value."}}, "run_times": {"this_property": ["The learned potential PET-OMat, first guess at the structure, which DFT may not use (4 atoms): 8 s on 4 vCPUs (Intel Xeon).", "The learned potential PET-OMat, screening and relaxations of candidate slabs, 3 runs (at most 128 atoms): from 39 s (1 face) to 5.9 min (12 faces) on 16 vCPUs (AMD EPYC), summing to 9.0 min.", "r²SCAN relaxation in a fixed cell, 6 runs (cell with vacuum): from 7 s (28 atoms, 9 k-points, 4 steps) to 61 s (80 atoms, 9 k-points, 4 steps) on 16 vCPUs, summing to 2.7 min.", "r²SCAN single point, 9 runs: from 4 s (4 atoms, 252 k-points) to 59 s (24 atoms, 28 k-points, cell with vacuum) on 4 vCPUs, summing to 3.1 min.", "r²SCAN single point, 7 runs (cell with vacuum): from 13 s (56 atoms, 4 k-points) to 3.8 min (40 atoms, 119 k-points) on 16 vCPUs, summing to 7.0 min.", "r²SCAN single point with band energies, 3 runs (cell with vacuum): from 27 s (32 atoms, 28 k-points, bands at 28 k-points) to 2.2 min (80 atoms, 12 k-points, bands at 20 k-points) on 16 vCPUs (Intel Xeon), summing to 3.3 min.", "r²SCAN single point with band energies (4 atoms, 196 k-points, bands at 1 k-point): 7 s on 4 vCPUs (Intel Xeon).", "HSE06 single point with band energies (4 atoms, 196 k-points, bands at 5 k-points): 10 s on 16 vCPUs (AMD EPYC).", "HSE06 single point, 3 runs (cell with vacuum): from 17 s (24 atoms, 8 k-points) to 52 s (56 atoms, 4 k-points) on 16 vCPUs (AMD EPYC), summing to 87 s.", "Together these used 6.5 vCPU-hours.", "These runs were for 4 cuts of its faces together."]}}